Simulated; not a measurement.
{"formula": "Y8Si3AsTe3", "space_group": "R-3m", "property": "relaxed structure and formation energy", "method": {"name": "r²SCAN+rVV10", "program": "dft"}, "notes": ["A learned potential took the relaxation's first steps, and DFT finished it. No distortion of lower symmetry was looked for, except any that an order of spins or orbitals brings, so the crystal may be unstable against one.", "The values with spin–orbit coupling rest on a further run, with no atom moved. All the others leave it out.", "The hull is built from a list of measured and predicted phases of these elements, in the same method. Most of those were relaxed by a learned potential and then loosely by DFT, which in a few left the potential's cell as it was.", "In our tests the cohesive energies of 22 transition metals missed by 0.4 eV per atom on average, and a compound carries its elements' errors in proportion.", "The states at the Fermi level are averaged over about 0.1 eV.", "A label such as Y1 counts that element's sites, in the structure's order.", "Our list of phases has no other structure of this formula, so none was compared."], "values": {"formation_energy_eV_per_atom": -1.253, "energy_above_hull_meV_per_atom": 84, "cohesive_energy_eV_per_atom": 5.24, "band_gap_eV": 0.0, "states_at_fermi_level_per_eV_per_atom": 0.27, "unenhanced_sommerfeld_coefficient_mJ_per_K2_per_mol_of_atoms": 0.64, "density_g_per_cm3": 4.93, "volume_Å3_per_atom": 28.17, "magnetic_order": "none", "formation_energy_with_spin_orbit_eV_per_atom": -1.25, "band_gap_with_spin_orbit_eV": 0.0, "states_at_fermi_level_with_spin_orbit_per_eV_per_atom": 0.27, "dimensions_of_bonding": 3, "is_polar": false, "nearest_neighbours_Å": {"Y–Si": 2.85, "Y–As": 2.91, "Y–Te": 3.11}, "neighbours": {"Y1": "3 Si at 2.86 Å and 3 Te at 3.11 Å", "Y2": "2 Si at 2.85 Å, 1 As at 2.91 Å and 2 Te at 3.11 Å", "Si": "6 Y (4 at 2.85 and 2 at 2.86 Å) [octahedron, angles 86 to 94°]", "As": "6 Y at 2.91 Å [AsY₆ octahedron, angles 86 to 94°]", "Te": "6 Y at 3.11 Å [TeY₆ octahedron, angles 84 to 96°]"}, "shortest_distances_of_other_pairs_Å": {"Y–Y": 3.89}, "lowest_mixture_of_other_formulas": [{"formula": "Y3SiTe2", "space_group": "Fddd", "share_of_atoms": 0.533, "formation_energy_eV_per_atom": -1.46, "structure_is_by_analogy": true}, {"formula": "Y5Si3", "space_group": "P6_3/mcm", "share_of_atoms": 0.267, "formation_energy_eV_per_atom": -0.801, "structure_is_from": "the Materials Project"}, {"formula": "Y4As3Te", "space_group": "P6_3/mmc", "share_of_atoms": 0.178, "formation_energy_eV_per_atom": -1.823, "structure_is_by_analogy": true}, {"formula": "YSi", "space_group": "Cmcm", "share_of_atoms": 0.022, "formation_energy_eV_per_atom": -0.925, "structure_is_from": "the Materials Project"}], "energy_above_that_mixture_meV_per_atom": 84}, "structure": {"cell": {"a": 8.365, "c": 20.916}, "sites": [["Y", "6c", 0, 0, 0.2398], ["Y", "18h", 0.1633, 0.8367, 0.0925], ["Si", "9d", 0.5, 0, 0.5], ["As", "3b", 0, 0, 0.5], ["Te", "9e", 0.5, 0, 0]], "relaxed_in": "r²SCAN+rVV10", "before_relaxation": {"source": "a calculated one from the Alexandria database", "space_group": "R-3m", "cell": {"a": 8.379, "c": 21.055}, "sites": [["Y", "6c", 0, 0, 0.2397], ["Y", "18h", 0.1632, 0.8368, 0.0929], ["Si", "9d", 0.5, 0, 0.5], ["As", "3b", 0, 0, 0.5], ["Te", "9e", 0.5, 0, 0]]}}, "notes_on_the_results": {"notes": ["Through its 3 Te, Y1 shares edges with 3 Y, and corners with 9 Y (Y–Te–Y 84 to 180°). Through its 1 As and 2 Te, Y2 shares edges with 3 Y, and corners with 9 Y (Y–As/Te–Y 84 to 180°). That count leaves out Si.", "The formation energy is relative to hcp Y (ferromagnetic in r²SCAN+rVV10, unlike the real metal; the moments lower that metal by about 40 meV per Y atom), diamond Si, grey As and trigonal Te.", "No lower state came from starting with parallel spins."], "on_the_method": {"known_error": "On compounds with a large volume per atom in our tests, it missed measured formation enthalpies by 0.06 eV per atom and volumes by 1.7% on average. Its competing phases and elements may have used any of our builds. Put on one zero, their energies agreed within 0.13 meV per atom in nine of ten, but about one magnetic run in fifty ended in another state."}}, "run_times": {"relaxation_and_ground_state": ["The learned potential PET-MAD, first guess at the structure, which DFT may not use (15 atoms): 13 s on 4 vCPUs (AMD EPYC).", "r²SCAN+rVV10 single point, 2 runs (15 atoms): 13 s (3×3×3 k-mesh, spin-polarised) and 16 s (108 k-points, light settings) on 4 vCPUs.", "r²SCAN+rVV10 single point, 3 runs (15 atoms): from 12 s (6×6×6 k-mesh) to 13 s (108 k-points, spin-polarised, light settings) on 16 vCPUs (Intel Xeon), summing to 37 s.", "r²SCAN+rVV10 relaxation (15 atoms, 98 k-points, 5 steps): 19 s on 16 vCPUs (Intel Xeon).", "r²SCAN+rVV10 single point with band energies (15 atoms, 5×5×5 k-mesh, bands at 65 k-points): 18 s on 16 vCPUs (Intel Xeon).", "r²SCAN+rVV10 single point with density of states (15 atoms, 4×4×4 k-mesh, 8×8×8 k-mesh for the density of states): 12 s on 16 vCPUs (Intel Xeon).", "r²SCAN+rVV10+SOC single point with density of states (15 atoms, 4×4×4 k-mesh, 8×8×8 k-mesh for the density of states): 47 s on 16 vCPUs (Intel Xeon).", "Together these used 38 vCPU-minutes."]}}